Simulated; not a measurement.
{"material": "amorphous In₄₇Ga₃₀Sn₂₃ oxide", "nominal_atomic_percent": {"Ga": 11.47, "In": 17.97, "O": 61.76, "Sn": 8.8}, "how_its_cells_were_made": "The learned potential PET-MAD-S 1.6 cooled 6 melts of about 102 atoms (starting temperature 3400 to 3800 K) at 74 to 83 K/ps, with its pressure corrected to DFT's, to 45% of their starting temperature, and then to 300 K in a few ps. VASP, in r²SCAN+rVV10 without spin, then relaxed each glass's atoms and volume at 0 K. Springs kept the hot anions from pairing. So fast a quench leaves more disorder than a real glass has, and the composition may really crystallise or unmix.", "cell": "Number 4 of 6. One cell's values scatter about the glass's.", "atoms_in_the_cell": {"Ga": 12, "In": 18, "O": 63, "Sn": 9}, "structure": {"method": "A learned potential's quench, last relaxed in r²SCAN+rVV10 by our DFT code.", "cubic_cell_side_angstrom": 10.963, "positions_angstrom": {"Ga": [[3.5, 4.54, 10.02], [0.83, 7.06, 6.13], [6.74, 10.15, 1.25], [4.59, 7.48, 0.65], [5.61, 6.98, 9.0], [9.88, 9.8, 7.38], [7.58, 9.73, 9.08], [0.54, 10.19, 4.07], [1.77, 5.18, 3.61], [7.25, 7.14, 1.78], [6.5, 1.49, 9.5], [1.97, 7.31, 9.28]], "In": [[3.67, 6.31, 5.86], [4.83, 4.66, 2.03], [9.96, 6.96, 3.38], [8.81, 6.7, 7.25], [9.35, 4.04, 1.6], [8.19, 9.52, 4.42], [5.13, 2.81, 4.86], [9.56, 4.12, 5.41], [6.64, 6.38, 4.72], [4.03, 9.89, 9.31], [2.88, 7.86, 3.37], [1.57, 1.88, 4.44], [2.03, 9.8, 6.82], [10.7, 1.82, 7.51], [6.33, 4.32, 7.39], [1.47, 4.43, 7.42], [1.09, 10.95, 9.98], [6.61, 1.9, 2.15]], "O": [[9.47, 4.84, 3.44], [5.75, 2.23, 6.85], [0.99, 0.17, 5.61], [10.84, 0.79, 3.3], [5.19, 4.8, 5.65], [2.25, 9.89, 3.41], [6.76, 0.78, 0.19], [4.76, 0.96, 9.11], [3.99, 7.77, 9.83], [10.38, 5.48, 7.97], [3.53, 5.77, 3.51], [7.28, 5.99, 8.54], [3.29, 3.61, 8.12], [2.29, 8.04, 5.41], [3.4, 8.6, 1.53], [6.46, 6.65, 10.93], [9.02, 8.59, 8.6], [6.43, 5.77, 2.74], [5.99, 8.48, 1.53], [1.93, 5.45, 9.74], [6.57, 3.75, 0.96], [9.09, 7.11, 1.3], [9.03, 10.69, 6.03], [1.33, 3.52, 3.12], [2.5, 1.37, 2.47], [4.96, 7.11, 7.27], [8.98, 4.81, 10.66], [7.81, 5.12, 6.02], [3.34, 2.0, 5.6], [0.44, 3.24, 8.9], [3.3, 3.18, 0.27], [7.06, 2.01, 4.4], [4.84, 2.84, 2.87], [1.8, 5.31, 5.48], [10.68, 9.89, 0.51], [8.17, 10.51, 2.43], [0.16, 7.13, 10.14], [0.33, 4.23, 0.78], [5.13, 5.05, 9.25], [7.49, 8.01, 6.17], [0.2, 8.69, 6.83], [7.06, 3.17, 9.07], [7.92, 7.65, 3.55], [5.33, 0.06, 2.25], [10.4, 0.1, 8.61], [4.97, 7.81, 4.76], [1.03, 6.73, 3.0], [10.18, 6.41, 5.52], [4.08, 10.07, 7.11], [1.95, 9.17, 8.97], [0.43, 3.07, 5.94], [2.01, 0.79, 8.09], [6.45, 10.44, 5.44], [2.98, 10.83, 10.92], [8.85, 2.5, 6.67], [8.73, 2.11, 1.71], [0.34, 1.43, 0.44], [2.03, 6.61, 7.54], [6.0, 8.94, 8.68], [7.46, 0.4, 8.28], [3.88, 5.79, 0.65], [7.99, 9.41, 10.83], [10.21, 8.99, 3.92]], "Sn": [[7.0, 4.78, 10.29], [3.72, 1.74, 7.58], [5.6, 8.87, 6.42], [1.67, 2.74, 1.23], [3.4, 10.65, 1.91], [9.85, 0.47, 1.63], [10.86, 4.97, 9.88], [9.68, 8.3, 10.78], [7.46, 1.1, 6.22]]}}, "density": {"method": "The volume that VASP's r²SCAN+rVV10 gave after the learned potential's quench.", "known_error": "It was 4% from the measured density (root mean square) in 45 oxide glasses and dense films.", "g_per_cm3": 6.28}, "thermal_conductivity": {"method": "Calculated by the harmonic theory of Allen and Feldman, in r²SCAN+rVV10 without spin, by our plane-wave PAW DFT code. That relaxed the cell's atoms again at its volume, to 0.003 eV/Å, and found its force constants by perturbation theory, at 500 eV and Γ. They were interpolated to 4×4×4 wavevectors, with the long-ranged forces of the Born charges. A mode's diffusivity sums its couplings to the others by the heat flux, and we gave that sum's delta function a Gaussian's standard deviation of 1 meV, which is four spacings of the lower half of the modes. The modes have Bose–Einstein statistics, and the structure is frozen at every temperature. Anharmonicity, the long free paths of sound waves, any electrons' heat and a film's interfaces are left out.", "known_error": "It usually reads low, and it failed its check on films. For about 55 bulk oxide glasses at room temperature, it gave a median 0.8 of the measured value, and 0.65 to 1.1 for eight in ten. About a quarter of those were measured as diffusivities, which we multiplied by our own heat capacities. For 19 oxide and nitride films the median was 0.8 too, but that range was 0.5 to 1.6, and it predicted the changes between one laboratory's films no better than assuming none. In–Zn and In–Ga–Zn oxides read 0.45 to 0.75, and no oxide of Hf or Zr could be checked. Other temperatures are nearly unchecked, and the cold values can be much lower still, as Si₃N₄'s was at 100 K.", "at_300_k_w_per_m_k": 0.772, "along_x_y_and_z_at_300_k_w_per_m_k": [0.764, 0.798, 0.754], "by_temperature_w_per_m_k": {"100 K": 0.425, "150 K": 0.564, "200 K": 0.66, "250 K": 0.726, "300 K": 0.772, "400 K": 0.828, "500 K": 0.859, "600 K": 0.877}}, "dielectric_response": {"method": "Perturbation theory in r²SCAN+rVV10 by our DFT code, on a shifted 2×2×2 mesh, with the ions' part from the harmonic modes at Γ. One soft mode can dominate that part in a cell.", "known_error": "These weren't themselves checked against measurements. In 356 oxide cells both constants were a median 2% above those of a method in VASP, whose static constant erred by about 25% against measured oxides. That one was 1.6 to 1.8 times too high for five of nine films with much La or Zr, and only 0.4 to 0.6 of the four highest measured constants, those of Nb₂O₅, SrTa₂O₆, LaLuO₃ and a bismuth borate.", "electronic_dielectric_constant": 4.15, "static_dielectric_constant": 13.8, "mean_born_charges_e": {"Ga": 2.98, "In": 3.3, "O": -2.08, "Sn": 3.97}}, "run_times": ["r²SCAN+rVV10 relaxation, perturbation theory with a field and Allen–Feldman sums in our DFT code (102 atoms): 666 s on 16 vCPUs (AMD EPYC)."]}